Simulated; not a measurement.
{"formula": "Sc3MgN", "space_group": "P2_1/m", "property": "Bader charges", "method": {"name": "r²SCAN, with Bader's analysis of the density", "program": "our DFT code", "known_error": "In our tests on over 100 crystals, our DFT code's and VASP's mean charges of an element differed by 0.01 e in the median, and by about 0.3 e at most, in perchlorates, where our DFT code's match a calculation with all the electrons."}, "notes": ["Sites are numbered by element in the order of the structure's list, and are given only where an element's atoms differ by 0.05 e or more.", "A Bader charge is not an oxidation state: in a salt it's usually smaller, and in an alloy it also counts how the atoms share the space.", "Our own script averages the atoms' charges, and gives any maximum of the density on a bond between two like atoms of a non-metal or metalloid to those atoms.", "Electrons between the atoms, as in an electride, count as an atom's unless the density has a maximum there.", "The remaining notes are on the crystal's structure and ground state.", "r²SCAN can give a metal moments that are too large, or that the real one lacks, and can choose the wrong order."], "values": {"mean_charges_e": {"Sc": 0.87, "Mg": -0.39, "N": -2.06}, "charges_of_unlike_sites_e": {"Sc1": -0.17, "Sc2": 1.43, "Sc3": 1.35}, "mean_basin_volumes_Å3": {"Sc": 17.8, "Mg": 25.8, "N": 15.1}, "electrons_outside_the_atoms_per_formula_unit": 0.16}, "structure": {"cell": {"a": 5.589, "b": 3.233, "c": 10.712, "beta": 98.4}, "sites": [["Sc", "2e", 0.0354, 0.25, 0.3786], ["Sc", "2e", 0.62, 0.25, 0.1154], ["Sc", "2e", 0.8883, 0.25, 0.8854], ["Mg", "2e", 0.4621, 0.25, 0.6247], ["N", "2e", 0.254, 0.25, 0.001]], "relaxed_in": "r²SCAN", "starting_structure": "a calculated one from the Alexandria database"}, "ground_state": {"method": "r²SCAN", "program": "our DFT code", "energy_above_hull_meV_per_atom": 73, "magnetic_order": "antiferromagnetic"}, "notes_on_the_results": {"notes": ["The density has maxima away from the nuclei, whose 0.16 electrons per formula unit belong to no atom.", "The remaining notes are on the crystal's structure and ground state.", "The crystal lies 73 meV per atom above another structure of this formula, one from Alexandria in space group Pm-3m."]}, "run_times": {"this_property": ["Our DFT code, r²SCAN single point with Bader charges (20 atoms, 252 k-points, spin-polarised): 5.9 min on 16 vCPUs (AMD EPYC)."]}}